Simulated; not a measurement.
{"formula": "La2Pt4Zn5", "space_group": "Fmmm", "property": "electric field gradients and quadrupole couplings", "method": {"name": "r²SCAN", "program": "dft", "known_error": "These runs use's own PAW data, which differ from the ground state's."}, "notes": ["The gradients are for atoms at rest. Vzz is the tensor's principal value of largest size. A coupling is the size of eQVzz/h, for the isotope's tabulated quadrupole moment Q (Stone, IAEA, INDC(NDS)-0833, 2021). A site's number counts its element's sites in the structure's order.", "Spin–orbit coupling is left out, which can move the gradients at and beside Pt. In our tests it moved some heavy elements' by next to nothing, and Bi's in Bi₂Se₃ by over half.", "We haven't compared a gradient at Pt with measurement, so the known error doesn't cover it."], "caution": "Some of these results are doubtful; see the notes after them.", "values": {"sites": {"La": {"Vzz_1e21_V_per_m2": 20.1, "asymmetry": 0.23, "isotope": "139La", "quadrupole_coupling_size_MHz": 100, "highest_NQR_line_MHz": 21.3}, "Pt": {"Vzz_1e21_V_per_m2": -11.0, "asymmetry": 0.91, "Vzz_axis": "towards a neighbouring Zn"}, "Zn1": {"Vzz_1e21_V_per_m2": 10.6, "asymmetry": 0.44, "isotope": "67Zn", "quadrupole_coupling_size_MHz": 31.3, "highest_NQR_line_MHz": 9.08}, "Zn2": {"Vzz_1e21_V_per_m2": 8.56, "asymmetry": 0.27, "isotope": "67Zn", "quadrupole_coupling_size_MHz": 25.2, "highest_NQR_line_MHz": 7.47}, "Zn3": {"Vzz_1e21_V_per_m2": 5.33, "asymmetry": 0.87, "isotope": "67Zn", "quadrupole_coupling_size_MHz": 15.7, "highest_NQR_line_MHz": 4.25}}}, "structure": {"cell": {"a": 5.354, "b": 9.731, "c": 16.083}, "sites": [["La", "8i", 0, 0, 0.3498], ["Pt", "16m", 0, 0.1538, 0.1277], ["Zn", "4a", 0, 0, 0], ["Zn", "8e", 0.25, 0.25, 0], ["Zn", "8f", 0.25, 0.25, 0.25]], "relaxed_in": "r²SCAN", "starting_structure": "a calculated one from the Alexandria database"}, "ground_state": {"method": "r²SCAN", "program": "dft", "energy_above_hull_meV_per_atom": 42, "magnetic_order": "none"}, "notes_on_the_results": {"notes": ["By Löwdin's projections in the DFT code, Pt's d orbitals hold 9.23 electrons, and dxy + dx²−y² − (dxz + dyz)/2 − dz² is 0.00, with z along the axis of Vzz. These counts move charge from anions to cations, so they compare only between sites with like neighbours, and to about 0.03 electron. A positive imbalance makes Vzz more positive, but uneven p orbitals, which aren't counted, often outweigh it.", "The gradient at Pt is what is left of large parts that cancel.", "At La, Zn1, Zn2 and Zn3, a coarser mesh of k-points may change the gradient by up to a quarter, or by 0.04 × 10²¹ V/m² where it is small.", "Where the asymmetry is near 1, Vzz's sign and axis say little."]}, "run_times": {"this_property": ["r²SCAN single point with electric field gradients (11 atoms, 1,029 k-points): 2.3 min on 4 vCPUs (Intel Xeon).", "r²SCAN single point with electric field gradients on a coarser k-mesh as a check (11 atoms, 486 k-points): 26 s on 4 vCPUs (Intel Xeon).", "r²SCAN single point (11 atoms, 486 k-points): 16 s on 16 vCPUs (AMD EPYC).", "Together these used 15 vCPU-minutes."]}}